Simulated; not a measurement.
{"formula": "Ba5Sb2O2", "space_group": "P4/mmm", "property": "electric field gradients and quadrupole couplings", "method": {"name": "r²SCAN+rVV10", "program": "dft", "known_error": "In our tests on 74 crystals, 83 quadrupole couplings of various elements lay typically 10% from the measured ones, and within 25% four times in five, though small ones can be far off."}, "notes": ["The gradients are for atoms at rest. Vzz is the tensor's principal value of largest size. A coupling is the size of eQVzz/h, for the isotope's tabulated quadrupole moment Q (Stone, IAEA, INDC(NDS)-0833, 2021). A site's number counts its element's sites in the structure's order.", "Spin–orbit coupling is left out, which can move the gradients at and beside Sb. In our tests it moved some heavy elements' by next to nothing, and Bi's in Bi₂Se₃ by over half.", "The remaining notes are on the crystal's structure and ground state.", "Without spin–orbit coupling, a narrow gap in r²SCAN+rVV10 of a compound of Sb, Te, Hg or Tl can be too wide as well as too narrow.", "With spin–orbit coupling a gap in r²SCAN+rVV10 is usually too narrow, so it needn't be nearer the real one than the gap without."], "structure": {"cell": {"a": 5.334, "c": 10.475}, "sites": [["Ba", "1a", 0, 0, 0], ["Ba", "4i", 0, 0.5, 0.2817], ["Sb", "1c", 0.5, 0.5, 0], ["Sb", "1d", 0.5, 0.5, 0.5], ["O", "2g", 0, 0, 0.2432]], "relaxed_in": "r²SCAN+rVV10", "starting_structure": "a calculated one from the Alexandria database"}, "values": {"sites": {"Ba1": {"Vzz_1e21_V_per_m2": -27.3, "asymmetry": 0.0, "isotope": "137Ba", "quadrupole_coupling_size_MHz": 156, "highest_NQR_line_MHz": 77.8}, "Ba2": {"Vzz_1e21_V_per_m2": -16.2, "asymmetry": 0.39, "isotope": "137Ba", "quadrupole_coupling_size_MHz": 92.2, "highest_NQR_line_MHz": 47.2}, "Sb1": {"Vzz_1e21_V_per_m2": 5.45, "asymmetry": 0.0, "Vzz_axis": "along c", "isotope": "121Sb", "quadrupole_coupling_size_MHz": 71.6, "highest_NQR_line_MHz": 21.5}, "Sb2": {"Vzz_1e21_V_per_m2": 3.07, "asymmetry": 0.0, "Vzz_axis": "along c", "isotope": "121Sb", "quadrupole_coupling_size_MHz": 40.3, "highest_NQR_line_MHz": 12.1}, "O": {"Vzz_1e21_V_per_m2": -0.89, "asymmetry": 0.0, "isotope": "17O", "quadrupole_coupling_size_MHz": 0.549, "highest_NQR_line_MHz": 0.165}}}, "ground_state": {"method": "r²SCAN+rVV10", "program": "dft", "energy_above_hull_meV_per_atom": 42, "magnetic_order": "none"}, "notes_on_the_results": {"notes": ["By Löwdin's projections, Sb1's p orbital along the axis of Vzz holds 1.30 electrons, and the two across it 1.34 each on average; Sb2's p orbital along the axis of Vzz holds 1.28 electrons, and the two across it 1.36 each on average. These counts move charge from anions to cations, so they compare only between sites with like neighbours, and to about 0.03 electron. In our tests an imbalance of under 0.2 electron followed the gradient poorly."]}, "run_times": {"this_property": ["r²SCAN+rVV10 single point with electric field gradients (9 atoms, 128 k-points): 13 s on 4 vCPUs (AMD EPYC).", "r²SCAN+rVV10 single point (9 atoms, 128 k-points): 20 s on 4 vCPUs (AMD EPYC).", "Together these used 2.2 vCPU-minutes."]}}